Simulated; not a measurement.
{"formula": "Na2Mn3O7", "space_group": "P-1", "property": "Bader charges", "method": {"name": "r²SCAN+U (U = 1.7 eV on Mn), with Bader's analysis of the density", "program": "our DFT code", "known_error": "In our tests on over 100 crystals, our DFT code's and VASP's mean charges of an element differed by 0.01 e in the median, and by about 0.3 e at most, in perchlorates, where our DFT code's match a calculation with all the electrons."}, "notes": ["Sites are numbered by element in the order of the structure's list, and are given only where an element's atoms differ by 0.05 e or more.", "A Bader charge is not an oxidation state: in a salt it's usually smaller, and in an alloy it also counts how the atoms share the space.", "Our own script averages the atoms' charges, and gives any maximum of the density on a bond between two like atoms of a non-metal or metalloid to those atoms.", "The remaining notes are on the crystal's structure and ground state.", "In our tests on oxides, the gap in r²SCAN with a U missed measured ones by 0.5 eV on average, and was about as often too wide as too narrow.", "r²SCAN+U can choose the wrong magnetic order, or give one to a crystal that really has none."], "caution": "The crystal's structure or ground state is in some doubt; see the notes after the results.", "structure": {"cell": {"a": 6.7, "b": 6.739, "c": 7.552, "alpha": 103.6, "beta": 109.24, "gamma": 111.29}, "sites": [["Na", "2i", 0.1637, 0.1721, 0.4362], ["Na", "2i", 0.2387, 0.3139, 0.0225], ["Mn", "2i", 0.1423, 0.6399, 0.4193], ["Mn", "2i", 0.2793, 0.7808, 0.8584], ["Mn", "2i", 0.4232, 0.9206, 0.279], ["O", "2i", 0.0469, 0.356, 0.2216], ["O", "2i", 0.1132, 0.8006, 0.2536], ["O", "2i", 0.1894, 0.5105, 0.6337], ["O", "2i", 0.2372, 0.9144, 0.6529], ["O", "2i", 0.3703, 0.6816, 0.0635], ["O", "2i", 0.3771, 0.0563, 0.0855], ["O", "2i", 0.4714, 0.7927, 0.4815]], "relaxed_in": "r²SCAN+U (U = 1.7 eV on Mn)", "starting_structure": "a calculated one from the Materials Project"}, "values": {"mean_charges_e": {"Na": 0.89, "Mn": 1.99, "O": -1.11}, "charges_of_unlike_sites_e": {"O1": -1.08, "O2": -1.08, "O3": -1.12, "O4": -1.16, "O5": -1.05, "O6": -1.12, "O7": -1.12}, "mean_basin_volumes_Å3": {"Na": 8.8, "Mn": 6.7, "O": 14.2}}, "ground_state": {"method": "r²SCAN+U", "program": "our DFT code", "energy_above_hull_meV_per_atom": 0, "magnetic_order": "ferromagnetic", "kind_of_order_is_decided_in_this_method": false}, "notes_on_the_results": {"notes": ["The remaining notes are on the crystal's structure and ground state.", "The magnetic order is undecided, since the lowest states are too close to rank with confidence.", "The gap depends on the order: in r²SCAN+U and on the same k-points, another state, with opposed spins and no net moment, has a gap that is 0.09 eV wider."]}, "run_times": {"this_property": ["Our DFT code, r²SCAN+U single point with Bader charges (24 atoms, 180 k-points, spin-polarised): 67 s on 16 vCPUs (AMD EPYC)."]}}